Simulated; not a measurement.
{"material": "amorphous Nb₆₂Ti₂₀Si₇Te₁₁ oxide", "nominal_atomic_percent": {"Nb": 18.73, "O": 69.79, "Si": 2.11, "Te": 3.32, "Ti": 6.04}, "how_its_cells_were_made": "The learned potential PET-MAD-S 1.6 cooled 6 melts of about 99 atoms (starting temperature 2900 to 3800 K) at 65 to 83 K/ps, with its pressure corrected to DFT's, to 45% of their starting temperature, and then to 300 K in a few ps. VASP, in r²SCAN+rVV10 without spin, then relaxed each glass's atoms and volume at 0 K. Springs kept the hot anions from pairing. So fast a quench leaves more disorder than a real glass has, and the composition may really crystallise or unmix.", "cell": "Number 4 of 6. One cell's values scatter about the glass's.", "atoms_in_the_cell": {"Nb": 18, "O": 67, "Si": 2, "Te": 3, "Ti": 6}, "structure": {"method": "A learned potential's quench, last relaxed in r²SCAN+rVV10 by our DFT code.", "cubic_cell_side_angstrom": 11.143, "positions_angstrom": {"Nb": [[9.24, 10.35, 5.52], [7.07, 0.16, 8.05], [1.5, 4.42, 6.26], [9.28, 7.52, 4.34], [10.53, 5.12, 2.32], [0.91, 9.95, 7.8], [5.08, 7.03, 2.67], [7.46, 5.97, 9.21], [1.03, 10.22, 0.53], [10.55, 4.53, 9.93], [6.24, 11.12, 1.35], [9.58, 0.87, 10.7], [1.45, 7.47, 9.8], [3.0, 4.3, 10.07], [4.52, 5.63, 7.49], [10.22, 1.76, 3.31], [7.69, 3.31, 0.66], [4.65, 9.96, 4.47]], "O": [[1.08, 4.35, 10.69], [3.97, 2.76, 3.06], [1.46, 2.53, 6.64], [10.47, 9.12, 4.58], [1.46, 9.57, 5.98], [4.64, 4.7, 9.21], [9.19, 5.4, 3.84], [0.85, 6.29, 5.92], [0.96, 9.58, 2.35], [6.3, 9.6, 7.78], [4.19, 9.28, 6.23], [2.99, 10.69, 4.05], [8.86, 0.23, 4.0], [7.62, 1.42, 0.28], [2.97, 9.9, 0.05], [10.64, 7.1, 2.92], [0.83, 9.47, 9.68], [8.13, 8.94, 5.49], [1.74, 8.06, 7.88], [8.77, 3.77, 2.0], [1.93, 8.07, 4.08], [2.54, 2.63, 9.31], [3.53, 6.62, 6.08], [7.17, 4.74, 10.58], [11.12, 3.4, 3.03], [5.26, 10.07, 2.5], [1.13, 7.89, 0.53], [5.24, 8.11, 4.14], [10.23, 10.36, 0.14], [1.33, 0.78, 0.65], [1.84, 0.34, 8.0], [2.81, 6.3, 10.19], [10.01, 5.5, 0.6], [5.85, 0.07, 4.97], [1.25, 5.59, 2.2], [2.65, 4.23, 4.87], [3.82, 9.86, 8.71], [2.53, 4.89, 7.82], [3.42, 7.28, 2.05], [4.67, 1.23, 0.96], [10.32, 10.33, 7.17], [4.85, 4.34, 6.24], [6.84, 1.11, 2.74], [9.07, 5.33, 8.72], [10.89, 1.19, 9.43], [9.07, 6.51, 5.96], [9.91, 1.29, 1.61], [6.54, 5.77, 7.63], [4.74, 7.48, 8.2], [7.69, 7.65, 10.1], [5.63, 10.52, 10.64], [8.83, 2.64, 4.49], [7.93, 7.72, 3.12], [0.29, 0.54, 4.16], [5.99, 3.42, 1.47], [0.0, 3.65, 8.41], [7.63, 9.76, 1.03], [6.12, 2.85, 4.69], [7.96, 0.63, 6.4], [5.12, 5.34, 3.44], [5.82, 1.3, 8.43], [0.03, 6.45, 9.45], [3.61, 3.66, 0.56], [6.28, 7.26, 1.16], [10.7, 4.06, 5.76], [8.41, 0.14, 9.36], [9.41, 3.06, 10.58]], "Si": [[4.52, 2.74, 1.56], [4.78, 9.0, 7.73]], "Te": [[3.92, 0.0, 10.13], [8.93, 4.54, 5.57], [8.04, 7.95, 0.91]], "Ti": [[1.11, 2.08, 8.35], [1.44, 7.4, 2.33], [2.05, 7.6, 5.93], [1.26, 10.06, 4.14], [4.53, 3.89, 4.42], [7.18, 1.47, 4.52]]}}, "density": {"method": "The volume that VASP's r²SCAN+rVV10 gave after the learned potential's quench.", "known_error": "It was 4% from the measured density (root mean square) in 45 oxide glasses and dense films.", "g_per_cm3": 4.17}, "thermal_conductivity": {"method": "Calculated by the harmonic theory of Allen and Feldman, in r²SCAN+rVV10 without spin, by our plane-wave PAW DFT code. That relaxed the cell's atoms again at its volume, to 0.003 eV/Å, and found its force constants by perturbation theory, at 500 eV and Γ. They were interpolated to 4×4×4 wavevectors, with the long-ranged forces of the Born charges. A mode's diffusivity sums its couplings to the others by the heat flux, and we gave that sum's delta function a Gaussian's standard deviation of 1.2 meV, which is four spacings of the lower half of the modes. The modes have Bose–Einstein statistics, and the structure is frozen at every temperature. Anharmonicity, the long free paths of sound waves, any electrons' heat and a film's interfaces are left out.", "known_error": "It usually reads low, and it failed its check on films. For about 55 bulk oxide glasses at room temperature, it gave a median 0.8 of the measured value, and 0.65 to 1.1 for eight in ten. About a quarter of those were measured as diffusivities, which we multiplied by our own heat capacities. For 19 oxide and nitride films the median was 0.8 too, but that range was 0.5 to 1.6, and it predicted the changes between one laboratory's films no better than assuming none. In–Zn and In–Ga–Zn oxides read 0.45 to 0.75, and no oxide of Hf or Zr could be checked. Other temperatures are nearly unchecked, and the cold values can be much lower still, as Si₃N₄'s was at 100 K.", "cautions": ["Some of these results are doubtful; see the notes after them."], "at_300_k_w_per_m_k": 0.757, "along_x_y_and_z_at_300_k_w_per_m_k": [0.725, 0.762, 0.783], "by_temperature_w_per_m_k": {"100 K": 0.389, "150 K": 0.529, "200 K": 0.629, "250 K": 0.702, "300 K": 0.757, "400 K": 0.828, "500 K": 0.87, "600 K": 0.897}, "notes_on_the_results": {"cautions": ["In this cell, some interpolated modes away from Γ are imaginary, and are left out."]}}, "dielectric_response": {"method": "Perturbation theory in r²SCAN+rVV10 by our DFT code, on a shifted 2×2×2 mesh, with the ions' part from the harmonic modes at Γ. One soft mode can dominate that part in a cell.", "known_error": "These weren't themselves checked against measurements. In 356 oxide cells both constants were a median 2% above those of a method in VASP, whose static constant erred by about 25% against measured oxides. That one was 1.6 to 1.8 times too high for five of nine films with much La or Zr, and only 0.4 to 0.6 of the four highest measured constants, those of Nb₂O₅, SrTa₂O₆, LaLuO₃ and a bismuth borate.", "electronic_dielectric_constant": 4.33, "static_dielectric_constant": 21.1, "mean_born_charges_e": {"Nb": 5.82, "O": -2.39, "Si": 4.43, "Te": 4.43, "Ti": 5.59}}, "run_times": ["r²SCAN+rVV10 relaxation, perturbation theory with a field and Allen–Feldman sums in our DFT code (96 atoms): 554 s on 16 vCPUs (AMD EPYC)."]}